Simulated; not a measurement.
{"formula": "(NH4)2PaF7", "space_group": "P2_1/c", "property": "surface energy and band edges", "of": {"face": "(1 0 0)", "termination": "H, with half a plane of H2F2 at 0.22 Å and N at 0.68 Å beneath it as cut"}, "method": {"name": "r²SCAN+rVV10 on a slab, with HSE06 for the band edges that are marked so", "program": "dft", "known_error": "In our tests on ten faces, ionisation energies were on average 0.4 eV off in HSE06 and 0.8 in r²SCAN, and up to 1.1 and 1.7 too low (MgO), and seven faces' affinities 0.3 and 0.4 eV off on average, and up to 0.9 and 1.2; the surface energy is untested."}, "notes": ["Layers, chains or molecules can stay where the learned potential left them, with forces under the limit, so the outer atoms' moves are unsure.", "The cut isn't flat, but goes round some atoms.", "The slab is bare and stoichiometric. A learned potential (PET-OMat) chose its cut and starting positions, from which r²SCAN+rVV10 relaxed it, with its middle held. A reconstruction may have been missed.", "The remaining notes are on the crystal's structure and ground state.", "Few compounds of Pa have been made, so a missing competing phase is likelier than usual.", "Where empty 5f levels set the gap, that in r²SCAN+rVV10 can be far narrower than a hybrid functional's, and we haven't tested it against measurement.", "With spin–orbit coupling a gap in r²SCAN+rVV10 is usually too narrow, so it needn't be nearer the real one than the gap without."], "caution": "The crystal's structure or ground state is in some doubt; see the notes after the results.", "values": {"surface_energy_J_per_m2": 0.36, "ionisation_energy_eV": 8.38, "electron_affinity_eV": 3.74, "ionisation_energy_hse06_eV": 9.44, "electron_affinity_hse06_eV": 3.13, "gap_at_face_eV": 4.64, "tensile_surface_stress_averaged_over_directions_N_per_m": 0.0, "outer_atoms_move_out_from_slab_middle_A": {"H": -0.18}}, "structure": {"cell": {"a": 8.069, "b": 6.838, "c": 11.717, "beta": 90.36}, "sites": [["N", "4e", 0.0567, 0.0356, 0.3283], ["N", "4e", 0.4355, 0.5162, 0.1698], ["H", "4e", 0.0287, 0.5578, 0.1085], ["H", "4e", -0.0012, 0.0504, 0.2508], ["H", "4e", 0.1082, 0.6015, 0.8342], ["H", "4e", 0.1489, 0.1384, 0.336], ["H", "4e", 0.3491, 0.5937, 0.2157], ["H", "4e", 0.3756, 0.0918, 0.6252], ["H", "4e", 0.5203, 0.0422, 0.7262], ["H", "4e", 0.4951, 0.6105, 0.1164], ["Pa", "4e", 0.2473, 0.5246, 0.4951], ["F", "4e", 0.0001, 0.5781, 0.5943], ["F", "4e", 0.1856, 0.2461, 0.0783], ["F", "4e", 0.2016, 0.6652, 0.019], ["F", "4e", 0.2065, 0.6638, 0.3246], ["F", "4e", 0.3156, 0.1923, 0.8657], ["F", "4e", 0.3284, 0.5786, 0.6673], ["F", "4e", 0.4911, 0.6647, 0.4551]], "relaxed_in": "r²SCAN+rVV10", "starting_structure": "a measured one from the Crystallography Open Database", "slab": {"atoms": 216, "thickness_A": 24.2, "surface_cell": {"a": 6.84, "b": 11.72, "gamma": 90.0}}}, "ground_state": {"method": "r²SCAN+rVV10", "program": "dft", "energy_above_hull_meV_per_atom": 0, "magnetic_order": "none"}, "notes_on_the_results": {"notes": ["The cut breaks 5.0 Pa–F (2.54 Å) bonds per nm², besides 10.0 H–F (1.76 to 2.20 Å) contacts and 5.0 H···F (2.05 Å) hydrogen bonds, for the two new faces together.", "The values leave out spin–orbit coupling, which takes the crystal's gap from 4.64 to 4.30 eV, and can move both band edges.", "Another cut of this face gives 0.38 J/m².", "The remaining notes are on the crystal's structure and ground state.", "The ground state's band edges weren't searched for again with spin–orbit coupling, so its gap with that may be too wide."]}, "run_times": {"this_property": ["The learned potential PET-OMat, first guess at the structure, which DFT may not use (72 atoms): 40 s on 4 vCPUs (AMD EPYC).", "The learned potential PET-OMat, screening and relaxations of candidate slabs, 5 runs: from 9 s (at most 128 atoms) to 20 min (at most 200 atoms, 6 faces) on 16 vCPUs, summing to 36 min.", "r²SCAN+rVV10 relaxation in a fixed cell, 8 runs (6 k-points, cell with vacuum): from 60 s (144 atoms, 12 steps) to 5.8 min (216 atoms, 13 steps) on 16 vCPUs, summing to 17 min.", "r²SCAN+rVV10 single point, 15 runs: from 21 s (72 atoms, 18 k-points) to 2.1 min (216 atoms, 6 k-points, cell with vacuum) on 16 vCPUs, summing to 15 min.", "r²SCAN+rVV10 single point with band energies, 6 runs: from 6 s (72 atoms, 8 k-points, bands at 1 k-point) to 4.6 min (216 atoms, 6 k-points, bands at 17 k-points, cell with vacuum) on 16 vCPUs, summing to 15 min.", "HSE06 single point with band energies (72 atoms, 8 k-points, bands at 1 k-point): 4.0 min on 16 vCPUs (Intel Xeon).", "HSE06 single point, 3 runs (144 atoms, cell with vacuum): from 67 min (2 k-points) to 3.9 h (4 k-points) on 32 vCPUs, summing to 6.3 h.", "HSE06 single point (72 atoms, 4 k-points, cell with vacuum): 5.5 min on 16 vCPUs (AMD EPYC).", "Together these used 225 vCPU-hours.", "These runs were for 4 cuts of its faces together."]}}